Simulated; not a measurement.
{"formula": "Na2BiNpO6", "space_group": "P2_1/c", "property": "orbital make-up of the electronic states", "method": {"name": "r²SCAN, with Löwdin's projections of the states", "program": "our DFT code", "known_error": "In our tests on 61 crystals, our DFT code and VASP agreed within 0.05 eV on a centre and 1 point on a share nine times in ten, but another choice of orbitals often changes a share by 10 to 60% of itself, and typically moves a centre by 0.1 eV, or by 0.3 for an early metal's d and 0.7 for a metal's p."}, "notes": ["Our DFT code projects the states on free atoms' orbitals, made orthogonal by Löwdin's method, and our own script averages over energy, so counts and shares are approximate.", "A shell's centre is the mean energy of the middle 80% of its filled states, over all its element's atoms, and its marks are the means around their 10% and 90% points. Its count includes its share of the bonds, so a formally empty shell has one too.", "What a shell has below the lowest energy that is counted, as in the 2s bands of N, O and F, is left out, so its count can be short.", "Energies are from the valence-band top, and states are counted down to −12 eV, or −17 for Bi 6s. A shell may have gaps between its marks, so its centre is a mean and needn't be a level. Weight in a distant band can pull a mark far out, and the centre too.", "In reality the 5f states of Np are much changed by spin–orbit coupling and by correlation, which are left out, so their figures are only a rough guide.", "The shares of the highest filled and the lowest empty state are means over any states that are degenerate with them. Those within 0.3 eV can differ, since a flatter band nearby can outweigh that state.", "The rest of the states lies in shells that aren't named, such as most elements' outer s, or in no orbital, as between the atoms. Most metals' empty p shells aren't projected on, so their neighbours' counts and shares take in part of that weight.", "The d shell of Np is wide enough to take in part of the neighbours' states, so its weight in the filled states can be too high.", "These states are calculated without spin–orbit coupling, which would split Bi 6p.", "The remaining notes are on the crystal's structure and ground state.", "Where empty 5f levels set the gap, that in r²SCAN can be far narrower than a hybrid functional's, and we haven't tested it against measurement.", "With spin–orbit coupling a gap in r²SCAN is usually too narrow, so it needn't be nearer the real one than the gap without."], "structure": {"cell": {"a": 5.747, "b": 5.928, "c": 10.061, "beta": 124.75}, "sites": [["Na", "4e", 0.2384, 0.0449, 0.7472], ["Bi", "2a", 0, 0, 0], ["Np", "2d", 0.5, 0, 0.5], ["O", "4e", 0.1583, 0.1775, 0.4471], ["O", "4e", 0.2666, 0.7154, 0.4372], ["O", "4e", 0.379, 0.0481, 0.2693]], "relaxed_in": "r²SCAN", "starting_structure": "a calculated one from the Alexandria database"}, "values": {"filled_shells": {"Bi 6s": {"electrons_per_atom": 1.8, "centre_eV": -8.27, "lower_mark_eV": -11.4, "upper_mark_eV": -0.8}, "Bi 6p": {"electrons_per_atom": 1.2, "centre_eV": -4.31, "lower_mark_eV": -5.1, "upper_mark_eV": -2.1}, "Np 6d": {"electrons_per_atom": 1.8, "centre_eV": -4.0, "lower_mark_eV": -4.9, "upper_mark_eV": -3.0}, "Np 5f": {"electrons_per_atom": 3.5, "centre_eV": -2.7, "lower_mark_eV": -3.9, "upper_mark_eV": -0.9}, "O 2p": {"electrons_per_atom": 4.7, "centre_eV": -2.77, "lower_mark_eV": -4.6, "upper_mark_eV": -1.2}}, "shares_within_0.3_eV_of_the_valence_band_top_percent": {"O 2p": 60, "Np 5f": 17, "Bi 6s": 13, "the rest": 9}, "shares_within_0.3_eV_of_the_conduction_band_bottom_percent": {"Np 5f": 100}, "shares_of_the_highest_filled_state_percent": {"O 2p": 72, "Bi 6s": 17, "the rest": 11}, "shares_of_the_lowest_empty_state_percent": {"Np 5f": 99}}, "ground_state": {"method": "r²SCAN", "program": "our DFT code", "energy_above_hull_meV_per_atom": 59, "magnetic_order": "none"}, "run_times": {"this_property": ["Our DFT code, r²SCAN single point with density of states (20 atoms, 100 k-points, 700-point k-mesh for the density of states): 1.7 min on 16 vCPUs (Intel Xeon)."]}}